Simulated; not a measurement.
{"reaction": "Sn(iPr)(NMe2)3 + NH3 → Sn(iPr)(NH2)(NMe2)2 + HNMe2", "what": "Exchange of NMe2 in tris(dimethylamido)(isopropyl)tin with NH3, in the gas", "ligands": {"iPr": "isopropyl", "NMe2": "dimethylamido", "NH2": "amido"}, "about": "Each species is calculated as one uncharged molecule in vacuum, in its lowest form found, whatever its form in a real solid, liquid or vapour. Molecules are chosen to fill series, and some have never been made.", "series": ["Exchange of NMe2 in Sn(NMe2)3Z with NH3, in the gas", "Exchange of NMe2 in Sn(iPr)(NMe2)3 with a co-reactant, in the gas"], "method": {"program": "The DFT code, in Gaussian basis sets, with all electrons and scalar relativity (X2C).", "structures": "Shapes, conformers and spins were searched with the learned potential OrbMol-v2. The lowest few of each spin were then relaxed in PBE0-D3(BJ), which also gave the harmonic vibrations. That used x2c-TZVPPall on C and H, and the energies' basis on other atoms.", "energies": "Single points on those structures, each with a search for lower electronic states, in x2c-TZVPPall (quadruple zeta from K on) with added diffuse functions, and with no counterpoise correction. Open shells are unrestricted, and so is a singlet where that lowers it. Each species has the spin that is lowest in ωB97M-V, which is the main method. ωB97M(2) is a double hybrid.", "CCSD(T)": "On restricted Hartree–Fock orbitals, in x2c-TZVPPall, plus MP2's change on going to x2c-QZVPPall with added diffuse functions. Hf to Hg instead have cc-pwCVTZ-PP and cc-pwCVQZ-PP, with core potentials. The valence is correlated, with any shells just under it, and the rest is frozen. It isn't extrapolated to a complete basis.", "thermal_terms": "An ideal gas at 1 bar, of rigid rotors with PBE0-D3(BJ)'s unscaled harmonic vibrations. The entropy of modes under about 100 cm⁻¹ is damped by Grimme's formula. Only one conformer counts, so entropies and free energies of floppy molecules are rough. All the methods share these terms, and the spin–orbit shift.", "charges_and_bond_orders": "Intrinsic charges and spin populations come from the DFT code's own form of intrinsic atomic orbitals, and bond orders are Wiberg–Mayer indices in similar orbitals.", "spin_orbit_coupling": "Its shift is that of self-consistent two-component PBE0, in a triple-zeta basis with spin–orbit core potentials on heavy atoms. A light degenerate radical has its first-order lowering instead, and a free F, Cl or Br atom has its hydride's shift plus that lowering (an atom's from the DFT code's built-in PBE atom)."}, "check_against_measurements": "This reaction counts as unchecked, as the check had too few cases like it. On 30 measured exchange enthalpies (nearly all the mean, per ligand, of replacing all of a centre's halides, methyls or hydrides with HF or water), ωB97M-V is off by a mean of 5 kJ/mol (11%), and passes the marks that were set beforehand.", "check_of_the_search": "Of 139 random reactions that were searched again, with 2.5 times the effort and other random starts, 0 of 263 species and 2 of 32 saddles came out over 4 kJ/mol lower. The largest fall in a barrier was 41 kJ/mol (13%). The reaction enthalpies moved by a mean of 0.1 kJ/mol (0.04%). That leaves out 1 whose repeat hadn't ended.", "products_less_reactants": {"enthalpy_at_298_K_kJ_per_mol": {"ωB97M-V": 2.7, "PBE0-D3(BJ)": 2.1, "r²SCAN-D4": 1.5, "ωB97M(2)": 3.3, "CCSD(T)": 4.4}, "agreement": "The 5 values leave its sign open, as at least one is within 4 kJ/mol of zero. They span 3 kJ/mol.", "its_parts_kJ_per_mol": {"ωB97M-V electronic energy": 1.2, "spin–orbit shift": 0.0, "PBE0-D3(BJ) zero-point energy": 4.7, "heating to 298 K": -3.3}, "PBE0-D3(BJ)_entropy_at_298_K_J_per_mol_K": 35, "ωB97M-V_Gibbs_energy_at_1_bar_kJ_per_mol": {"298 K": -8, "500 K": -16, "700 K": -25}, "D3(BJ)_dispersion's_part_of_PBE0's_value_kJ_per_mol": 11.3}, "barrier": {"path": "One step, in the reactant's spin, in which one molecule of the co-reactant binds to the centre, and passes a hydrogen to the leaving ligand's donor atom. No other mechanism was searched, and one may be faster. Any complex of the two reactants isn't calculated here. Where a Lewis acid meets a base such as NH3 or H2O, the barrier from their complex can be higher by 100 kJ/mol or more.", "search": "It's the lowest found in 40 tries with the learned potential OrbMol-v2, refined in PBE0-D3(BJ). Only the potential's own saddle, which lies close by, was followed downhill to both sides.", "check_against_measurements": "This kind of step is unchecked, as the check had no such case. A check on 9 measured activation energies (of β-hydride elimination from alkyls of B, Al and Ga, and of the decay of SiH4, Si2H6 and GeH4) missed its marks, as only 5 gave a saddle in PBE0. With ωB97M-V added for such saddles, 9 of the same cases give one, and ωB97M-V is off by a mean of 10 kJ/mol (6.3%), and most on Si2H6, whose saddle lies under its products. Its changes between like molecules are 83% off, and too few are clear for a verdict.", "from_the_separate_reactants_to_the_saddle_without_tunnelling": {"enthalpy_at_298_K_kJ_per_mol": {"ωB97M-V": 48.0, "PBE0-D3(BJ)": 37.1, "r²SCAN-D4": 29.9, "ωB97M(2)": 49.4, "CCSD(T)": 48.7}, "agreement": "The 5 values agree on its sign. They span 20 kJ/mol, or 41% of ωB97M-V's.", "its_parts_kJ_per_mol": {"ωB97M-V electronic energy": 54.6, "spin–orbit shift": 0.2, "PBE0-D3(BJ) zero-point energy": -0.9, "heating to 298 K": -5.8}, "PBE0-D3(BJ)_entropy_at_298_K_J_per_mol_K": -164, "ωB97M-V_Gibbs_energy_at_1_bar_kJ_per_mol": {"298 K": 97, "500 K": 128, "700 K": 158}, "D3(BJ)_dispersion's_part_of_PBE0's_value_kJ_per_mol": -17.6}, "saddle_in_PBE0-D3(BJ)": {"imaginary_wavenumber_cm⁻¹": 1134, "breaking": [{"bond": "N–H", "length_Å": 1.327, "order": 0.42}, {"bond": "Sn–N", "length_Å": 2.212, "order": 0.5}], "forming": [{"bond": "N–H", "length_Å": 1.249, "order": 0.45}, {"bond": "Sn–N", "length_Å": 2.326, "order": 0.39}], "moving_hydrogen's_intrinsic_charge_e": 0.3, "centre's_intrinsic_charge_e": 1.38, "atoms_Å": "Sn 0.000 0.000 0.000; C -2.985 0.214 -0.692; C -1.765 -0.580 -1.125; C -1.522 -0.481 -2.622; H -2.844 1.285 -0.854; H -3.868 -0.089 -1.266; H -3.215 0.072 0.367; H -1.901 -1.632 -0.867; H -1.294 0.542 -2.934; H -2.415 -0.790 -3.178; H -0.699 -1.123 -2.945; C 2.303 0.136 -2.216; N 1.854 0.720 -0.969; C 2.942 1.104 -0.089; H 3.033 0.792 -2.706; H 2.772 -0.843 -2.077; H 1.458 0.007 -2.894; H 3.593 1.835 -0.584; H 2.536 1.559 0.816; H 3.561 0.253 0.210; C -1.071 1.687 2.309; N -0.056 0.762 1.885; C 0.513 0.026 2.982; H -0.656 2.455 2.979; H -1.889 1.194 2.860; H -1.515 2.199 1.454; H 1.252 -0.691 2.625; H -0.241 -0.533 3.560; H 1.017 0.704 3.687; C -0.123 -2.795 1.093; N 0.736 -1.912 0.350; C 2.111 -2.289 0.489; H 0.117 -2.831 2.170; H -0.054 -3.828 0.718; H -1.171 -2.494 1.012; H 2.758 -1.650 -0.110; H 2.480 -2.249 1.531; H 2.270 -3.322 0.145; N -0.131 2.172 -0.824; H 1.067 1.679 -1.115; H -0.771 2.424 -1.564; H -0.132 2.920 -0.144"}}, "rates": {"method": "Transition-state theory for this one path, with no tunnelling or recrossing, for a free precursor molecule in 100 Pa of the co-reactant. It's capped where the step or its reverse would outrun the collisions of hard spheres 5 Å across. Where the two bind by over about 90 kJ/mol, most of the precursor can be held as their complex, and reacts more slowly than this. It's the forward rate alone, in the high-pressure limit, so a small molecule at a reactor's pressure can be far slower, and a surface far faster. The rates aren't checked against measurements, and an error of 10 kJ/mol changes one 8-fold at 300 °C. The methods share their entropies, whose error can be tenfold too, and isn't in the spread.", "200 °C": {"log10_of_the_rate_per_s": {"ωB97M-V": -3.7, "PBE0-D3(BJ)": -2.5, "r²SCAN-D4": -1.7, "ωB97M(2)": -3.8, "CCSD(T)": -3.8}, "spread_across_methods_in_powers_of_ten": 2.2, "in_ωB97M-V": {"set_by": "the saddle", "ΔH_kJ_per_mol": 49, "log10_of_the_prefactor_of_exp(−ΔH/RT)_per_s": 1.7}}, "300 °C": {"log10_of_the_rate_per_s": {"ωB97M-V": -2.6, "PBE0-D3(BJ)": -1.6, "r²SCAN-D4": -0.9, "ωB97M(2)": -2.7, "CCSD(T)": -2.7}, "spread_across_methods_in_powers_of_ten": 1.8, "in_ωB97M-V": {"set_by": "the saddle", "ΔH_kJ_per_mol": 50, "log10_of_the_prefactor_of_exp(−ΔH/RT)_per_s": 1.9}}, "400 °C": {"log10_of_the_rate_per_s": {"ωB97M-V": -1.8, "PBE0-D3(BJ)": -0.9, "r²SCAN-D4": -0.4, "ωB97M(2)": -1.9, "CCSD(T)": -1.8}, "spread_across_methods_in_powers_of_ten": 1.5, "in_ωB97M-V": {"set_by": "the saddle", "ΔH_kJ_per_mol": 51, "log10_of_the_prefactor_of_exp(−ΔH/RT)_per_s": 2.1}}}, "species": [{"species": "Sn(iPr)(NMe2)3", "name": "tris(dimethylamido)(isopropyl)tin", "formula": "C9H25N3Sn", "spin": "singlet", "starts_relaxed": {"by the learned potential": 32, "by DFT, until clearly higher": 2}, "in_PBE0-D3(BJ)": {"bonds_to_the_centre": [{"ligand": "iPr", "count": 1, "distances_Å": {"Sn–C": 2.159}, "bond_order": 0.81, "relaxed_force_constant_N_per_m": 196, "ligand's_intrinsic_charge_e": -0.23}, {"ligand": "NMe2", "count": 1, "distances_Å": {"Sn–N": 2.021}, "bond_order": 0.8, "relaxed_force_constant_N_per_m": 266, "ligand's_intrinsic_charge_e": -0.38}, {"ligand": "NMe2", "count": 2, "distances_Å": {"Sn–N": 2.033}, "bond_order": 0.77, "relaxed_force_constant_N_per_m": 247, "ligand's_intrinsic_charge_e": -0.38}], "angles_degrees": {"C–Sn–N": [110, 117], "N–Sn–N": [101, 117]}, "centre's_charge_e": {"intrinsic": 1.37, "Bader": 2.0}, "dipole_moment_D": 1.28, "highest_filled_level_eV": -5.6, "orbital_gap_eV": 5.3, "zero_point_energy_kJ_per_mol": 886.8, "entropy_at_298_K_J_per_mol_K": 611, "strongest_harmonic_infrared_bands_[cm⁻¹,km/mol]": [[988, 321], [1239, 170], [2944, 487], [2952, 215], [2998, 392]], "atoms_Å": "Sn 0.000 0.000 0.000; C -2.275 1.292 -1.538; C -1.793 -0.112 -1.196; C -1.530 -0.939 -2.447; H -1.533 1.830 -2.134; H -3.196 1.249 -2.130; H -2.477 1.892 -0.649; H -2.548 -0.613 -0.584; H -0.764 -0.477 -3.074; H -2.439 -1.019 -3.053; H -1.194 -1.952 -2.214; C 2.369 0.195 -1.846; N 1.615 0.885 -0.833; C 1.657 2.318 -0.971; H 2.040 0.439 -2.870; H 3.434 0.458 -1.783; H 2.287 -0.886 -1.717; H 1.293 2.667 -1.951; H 1.052 2.797 -0.199; H 2.687 2.687 -0.864; C 0.786 1.462 2.502; N -0.319 1.190 1.617; C -1.578 1.118 2.311; H 0.895 0.711 3.302; H 0.656 2.437 2.991; H 1.724 1.495 1.944; H -2.396 0.906 1.617; H -1.807 2.076 2.798; H -1.601 0.346 3.098; C 1.959 -2.010 1.070; N 0.712 -1.869 0.361; C -0.213 -2.934 0.652; H 2.467 -2.939 0.775; H 1.833 -2.045 2.165; H 2.628 -1.179 0.837; H -1.150 -2.800 0.105; H 0.204 -3.903 0.345; H -0.462 -3.017 1.723"}}, {"species": "NH3", "name": "ammonia", "formula": "H3N", "smiles": "N", "spin": "singlet"}, {"species": "Sn(iPr)(NH2)(NMe2)2", "name": "amidobis(dimethylamido)(isopropyl)tin", "formula": "C7H21N3Sn", "spin": "singlet", "starts_relaxed": {"by the learned potential": 32, "by DFT, until clearly higher": 2}, "in_PBE0-D3(BJ)": {"bonds_to_the_centre": [{"ligand": "iPr", "count": 1, "distances_Å": {"Sn–C": 2.159}, "bond_order": 0.8, "relaxed_force_constant_N_per_m": 196, "ligand's_intrinsic_charge_e": -0.23}, {"ligand": "NH2", "count": 1, "distances_Å": {"Sn–N": 2.04}, "bond_order": 0.82, "relaxed_force_constant_N_per_m": 244, "ligand's_intrinsic_charge_e": -0.39}, {"ligand": "NMe2", "count": 1, "distances_Å": {"Sn–N": 2.033}, "bond_order": 0.77, "relaxed_force_constant_N_per_m": 250, "ligand's_intrinsic_charge_e": -0.39}, {"ligand": "NMe2", "count": 1, "distances_Å": {"Sn–N": 2.02}, "bond_order": 0.8, "relaxed_force_constant_N_per_m": 270, "ligand's_intrinsic_charge_e": -0.38}], "angles_degrees": {"C–Sn–N": [109, 110, 117], "N–Sn–N": [101, 118]}, "centre's_charge_e": {"intrinsic": 1.39, "Bader": 1.99}, "dipole_moment_D": 1.43, "highest_filled_level_eV": -5.69, "orbital_gap_eV": 5.23, "zero_point_energy_kJ_per_mol": 739.1, "entropy_at_298_K_J_per_mol_K": 567, "strongest_harmonic_infrared_bands_[cm⁻¹,km/mol]": [[531, 132], [988, 184], [2942, 486], [3000, 262], [3024, 89]], "atoms_Å": "Sn 0.000 0.000 0.000; C 2.060 -1.571 -1.580; C 1.661 -1.374 -0.125; C 2.822 -0.869 0.720; H 2.889 -2.284 -1.660; H 2.398 -0.633 -2.029; H 1.236 -1.946 -2.190; H 1.306 -2.326 0.282; H 2.547 -0.733 1.768; H 3.661 -1.571 0.682; H 3.189 0.093 0.352; N -1.485 -0.597 -1.264; H -2.327 -0.043 -1.179; H -1.751 -1.568 -1.162; C -1.488 1.278 2.275; N -0.471 0.309 1.953; C -0.463 -0.806 2.863; H -1.468 2.104 1.561; H -1.314 1.700 3.274; H -2.506 0.856 2.276; H 0.319 -1.522 2.598; H -1.420 -1.354 2.894; H -0.257 -0.467 3.887; C 0.355 2.182 -2.044; N 0.321 1.892 -0.633; C 1.160 2.768 0.143; H -0.027 3.194 -2.238; H 1.372 2.137 -2.468; H -0.271 1.479 -2.596; H 0.822 3.809 0.049; H 1.118 2.502 1.202; H 2.217 2.745 -0.170"}}, {"species": "HNMe2", "name": "dimethylamine", "formula": "C2H7N", "smiles": "CNC", "spin": "singlet"}], "run_times": ["search over shapes, conformers and spins, with the learned potential OrbMol-v2, 4 runs (4 to 38 atoms): 11 to 748 s each on 4 vCPUs (AMD EPYC).", "PBE0-D3(BJ) relaxations and vibrations, in the DFT code, 2 runs (32 to 38 atoms): 443 to 469 s each on 16 vCPUs (AMD EPYC).", "single points in four functionals, with PBE0's charges and bond orders, in the DFT code, 3 runs (32 to 42 atoms): 212 to 346 s each on 16 vCPUs (AMD EPYC).", "PBE0-D3(BJ) relaxations and vibrations, in the DFT code, 2 runs (4 to 10 atoms): 7 to 17 s each on 4 vCPUs (AMD EPYC).", "single points in four functionals, with PBE0's charges and bond orders, in the DFT code, 2 runs (4 to 10 atoms): 15 to 28 s each on 4 vCPUs (AMD EPYC).", "PBE0 single points without and with spin–orbit coupling, in the DFT code, 2 runs (38 to 42 atoms): 36 to 38 s each on 16 vCPUs (AMD EPYC).", "CCSD(T) in a triple-zeta basis, and MP2 in a quadruple-zeta one, in the DFT code, 2 runs (32 to 38 atoms): 58 to 78 s each on one H200.", "PBE0 single points without and with spin–orbit coupling, in the DFT code, 2 runs (4 to 10 atoms): 3 to 4 s each on 4 vCPUs (AMD EPYC).", "CCSD(T) in a triple-zeta basis, and MP2 in a quadruple-zeta one, in the DFT code (4 atoms): 3 s on 4 vCPUs (AMD EPYC).", "PBE0 single points without and with spin–orbit coupling, in the DFT code (32 atoms): 48 s on 8 vCPUs (AMD EPYC).", "CCSD(T) in a triple-zeta basis, and MP2 in a quadruple-zeta one, in the DFT code (10 atoms): 11 s on 8 vCPUs (AMD EPYC).", "search for the saddle point, with the learned potential OrbMol-v2 (42 atoms): 1,626 s on 4 vCPUs (AMD EPYC).", "PBE0-D3(BJ) saddle search and vibrations, in the DFT code (42 atoms): 583 s on 16 vCPUs (AMD EPYC).", "CCSD(T) in a triple-zeta basis, and MP2 in a quadruple-zeta one, in the DFT code (42 atoms): 173 s on one H100."]}